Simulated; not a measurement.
{"fragment": "Ru(acac)3", "formula": "RuC15H21O6", "covered_by": "O*, 10 in the cell, or 5.9 a nm²", "abbreviations": {"acac": "acetylacetonate, C5H7O2"}, "face": "Ru(10-15)", "about": "Part of a network of reactions for the thermal atomic layer deposition of Ru on itself. The slab was cut from the crystal at rev-vdW-DF2's lattice (a = 2.711, c = 4.276 Å), and is 7.2 Å thick, with its lowest 50% of atoms held. It has narrow (0001) terraces, between steps of both close-packed sorts. In rev-vdW-DF2's tests of this slab with Cl, CO and an adatom, a finer k-mesh than the energies' moved an energy of adsorption by up to 0.01 eV (0.6%), a wider cell (where the site was the same) by 0.01 eV (0.6%), and more held layers by 0.13 eV (7.0%), where the percentages are of those energies' mean size.", "method": "Plane-wave PAW DFT in our DFT code. rev-vdW-DF2 made the structures and vibrations, from starts that learned potentials proposed, and r²SCAN+rVV10, optB88-vdW and RPBE are single points on those structures. optB88-vdW is close kin to rev-vdW-DF2, so their agreement shows little. RPBE has no dispersion, so it binds large fragments too weakly, to the slab and to each other. A star marks what is adsorbed. Energies are electronic, with no zero-point energy unless they say so. PET-MAD ran with D3 dispersion. The slab is Ru100, with its lowest 50 atoms held, in a cell of 1.69 nm² by 27.5 Å, with a dipole correction. Its k-mesh is 2×2 shifted for structures and 2×2 shifted for energies, which are extrapolated from a Gaussian smearing of 0.2 eV. Each energy had a search for lower electronic states. rev-vdW-DF2's also tested for a magnet, and the other methods have spin only where it found one. In a bond or a structure the slab's atoms are marked (s) and the layer's (l), and z is from the slab's highest atom under the layer alone. Atoms count as bonded within 1.22 times the sum of their covalent radii plus 0.1 Å, and hollows of different stacking aren't told apart. Wavenumbers are with the slab held still, so by the reduced mass the stretch of a bond to one of its atoms is too low, by up to about half where that atom is much the lighter. The layer is held still too, so the stretch of a heavy atom's bond to one of its light atoms can be several times too low. The layer's copies are spectators, and whatever the equation names is added to them. Every structure has that same count, which stay whole on the slab but are arranged anew, and its energy is taken against the layer alone, as its own search arranged it, which needn't be the lowest way. What is added can squeeze the spectators into the rest of a small cell, which can cost more than on a wide face at this coverage. Only a metal atom that is added, bare or in a complex, may bond to spectators, and not if one of its ligands is their like. Any other bond to one counts as another species, and so as another step. Whether such a layer would form, or last at a process's temperature, isn't tested here.", "the_layer_alone_in_rev-vdW-DF2": {"copies_by_their_bonds": {"O to 3 Ru": 8, "O to 2 Ru": 2}}, "known_errors": ["Against 9 binding energies of H, O and small molecules on Ru, Rh and Ir, derived from measurements, the mean absolute error was 0.33 eV (29% of the mean size) in rev-vdW-DF2, 0.49 (43%) in r²SCAN+rVV10, 0.33 (29%) in optB88-vdW and 0.29 (25%) in RPBE. In rev-vdW-DF2, all of them were too strong. RPBE's error is mostly that of NH₃ and two alkanes, which it binds too weakly or not at all. In rev-vdW-DF2, 7 differences between them of over 0.2 eV (0.61 on average) were 25% off, and 100% had the right sign. So rev-vdW-DF2 missed our pass mark (0.2 eV and 25%, with differences under 50% off and 85% right in sign). Trends between faces are barely tested. No measured case had a halogen, a precursor or a large ligand, or was on Mo or a compound.", "In all 26 whole reactions that were checked against tabulated enthalpies (of metal halides, carbonyls and RuO₄), all four methods put the way from the gaseous precursor to the film too far uphill, by a mean 1.6 to 1.9 eV a molecule (47% to 57% of the mean size). Their spread doesn't show this error, and how it's shared among the steps is unknown.", "That check is of clean faces. Among spectators only two values were checked, water's binding among O on Ru and CO's barrier to burning among O on Rh (with 0.44 of a layer, against the measured 0.5), and the mean absolute error was 0.18 eV (20% of the mean size) in rev-vdW-DF2, 0.33 (37%) in r²SCAN+rVV10, 0.18 (21%) in optB88-vdW and 0.27 (30%) in RPBE. These are too few for a pass.", "A lower arrangement may exist. A fragment that is no step's reactant has seldom had such a start.", "Of 161 random states and tops on covered faces, a search twice as long from another seed found one lower by over 0.1 eV for 29 (18%), by 1.12 eV at most, and only a higher one for 25. It found one for 1 of the 2 that had none.", "In 14 random cases with no spin in the narrower cells, VASP's r²SCAN+rVV10 gave the saddles' heights over their two ends within 0.008 eV of this program's on average (1.0% of their mean size), and 0.04 eV at worst."], "search": "The learned potential PET-MAD relaxed 56 starts, and then 32 changes to the lowest. The starts brought the free molecule down onto the layer or into a hole in it, or took its poses from the clean face, so a lower form may lie behind a barrier. One more had DFT's state on the clean face, held while the spectators settled. Another learned potential relaxed the lowest again. DFT relaxed 5 of the proposed structures.", "reaction": "Ru(acac)3(g) → Ru(acac)3*", "its_energy_eV": {"covered": {"rev-vdW-DF2": -3.16, "r²SCAN+rVV10": -3.93, "optB88-vdW": -3.45, "RPBE": 1.56, "range": "5.49 eV, 181% of their mean size (0.77 eV without RPBE)", "signs": "differ, but only by RPBE's"}, "clean": {"rev-vdW-DF2": -5.6, "r²SCAN+rVV10": -6.42, "optB88-vdW": -5.63, "RPBE": -1.45}}, "rise_from_the_clean_face_eV": {"rev-vdW-DF2": 2.44, "r²SCAN+rVV10": 2.5, "optB88-vdW": 2.18, "RPBE": 3.0, "range": "0.82 eV, 32% of their mean size (0.32 eV without RPBE)", "signs": "agree"}, "entrance": "PET-MAD pressed the molecule through the layer onto the slab and lifted it off in several ways, and DFT relaxed only the highest point of the lowest one or two, with the height of its centre held and springs that keep its bonds from stretching far, which can raise it. A point whose layer then moved by over 0.8 Å is passed over, so the easiest way in may be lower. It lay 3.7 Å from the slab, and at -0.70 eV against the free molecule in rev-vdW-DF2. So no clear barrier over the gas was seen, but the potential may hide one further in.", "in_rev-vdW-DF2": {"bonded": "Ru to 2 Ru; O to 1 Ru (×5); C to 1 Ru (×2)", "bonded_on_the_clean_face": "Ru to 2 Ru; O to 1 Ru (×4); C to 1 Ru (×3); C to 2 Ru", "bonds_to_the_slab_Å": {"Ru1–Ru(s)": [2.64, 2.94], "O15–Ru(s)": [2.28], "C20–Ru(s)": [2.21], "O21–Ru(s)": [2.05], "C22–Ru(s)": [2.25], "O29–Ru(s)": [2.39], "O35–Ru(s)": [2.08], "O43–Ru(s)": [2.15]}, "own_bonds_Å": {"C2–C6": 1.51, "Ru1–O7": 2.04, "C6–O7": 1.28, "C6–C8": 1.4, "C8–C10": 1.4, "C10–C11": 1.5, "Ru1–O15": 2.07, "C10–O15": 1.3, "C16–C20": 1.51, "Ru1–O21": 2.03, "C20–O21": 1.37, "C20–C22": 1.44, "C22–C24": 1.42, "C24–C25": 1.49, "Ru1–O29": 2.04, "C24–O29": 1.3, "C30–C34": 1.51, "C34–O35": 1.27, "C34–C36": 1.42, "C36–C38": 1.38, "C38–C39": 1.5, "Ru1–O43": 2.08, "C38–O43": 1.34}, "bader_charge_e": -0.56, "bader_charges_e": {"Ru1": 1.18, "C2": 0.02, "C6": 0.74, "O7": -1.06, "C8": -0.03, "C10": 0.69, "C11": 0.01, "O15": -1.08, "C16": 0.04, "C20": 0.46, "O21": -0.98, "C22": -0.11, "C24": 0.7, "C25": -0.02, "O29": -1.08, "C30": 0.0, "C34": 0.81, "O35": -1.12, "C36": -0.01, "C38": 0.64, "C39": 0.03, "O43": -1.11}, "work_function_eV": {"the_layer_alone": 5.87, "with_it": 4.1}, "wavenumbers_cm-1": "49 61 65 72 82 91 95 100 106 114 118 121 131 158 177 179 183 192 198 206 214 226 235 241 250 253 263 272 283 289 303 304 311 337 350 366 383 412 430 435 437 451 477 495 530 553 559 594 599 604 635 646 659 672 774 806 835 865 882 897 913 918 931 935 969 986 989 994 999 1004 1007 1009 1011 1012 1016 1121 1148 1192 1211 1218 1256 1267 1279 1322 1330 1341 1342 1348 1355 1361 1365 1398 1399 1404 1408 1413 1414 1417 1420 1423 1424 1427 1430 1457 1470 1499 1521 1541 2548 2911 2923 2926 2950 2958 2974 2984 2997 3001 3008 3014 3035 3043 3051 3051 3056 3061 3079 3087 3104", "to_the_nearest_spectators_Å": ["H14–O(l) 2.26", "H18–O(l) 2.32", "H27–O(l) 2.50"], "structure_Å": "Ru1 0.00 0.00 1.33; C2 0.10 0.30 5.62; H3 0.64 -0.25 6.40; H4 -0.99 0.24 5.80; H5 0.37 1.36 5.68; C6 0.42 -0.21 4.24; O7 -0.38 0.22 3.32; C8 1.48 -1.10 4.06; H9 1.97 -1.46 4.96; C10 2.01 -1.60 2.86; C11 3.09 -2.63 2.93; H12 2.95 -3.37 2.12; H13 3.07 -3.15 3.90; H14 4.08 -2.17 2.80; O15 1.64 -1.22 1.67; C16 1.69 3.64 2.80; H17 2.72 3.58 2.41; H18 1.39 4.69 2.85; H19 1.69 3.21 3.82; C20 0.76 2.83 1.94; O21 1.22 1.55 1.79; C22 -0.65 3.14 1.89; H23 -0.92 4.09 2.35; C24 -1.77 2.31 1.60; C25 -3.13 2.89 1.80; H26 -3.44 3.51 0.91; H27 -3.88 2.11 1.99; H28 -3.14 3.63 2.62; O29 -1.72 1.08 1.17; C30 0.63 -5.40 3.07; H31 0.58 -5.24 4.16; H32 1.67 -5.55 2.75; H33 0.08 -6.33 2.83; C34 0.00 -4.28 2.29; O35 0.42 -4.13 1.10; C36 -0.98 -3.47 2.91; H37 -1.33 -3.80 3.89; C38 -1.53 -2.29 2.45; C39 -2.55 -1.57 3.29; H40 -2.19 -1.45 4.32; H41 -3.47 -2.17 3.31; H42 -2.79 -0.59 2.87; O43 -1.13 -1.74 1.30; Ru(s) -0.29 0.28 -1.59; Ru(s) 1.66 1.37 -0.21; Ru(s) 3.00 -1.07 -0.16; Ru(s) 0.32 3.65 -0.08; Ru(s) -2.85 0.44 -0.84; Ru(s) -0.29 -4.31 -0.85; Ru(s) -1.59 -1.99 -0.79; O(l) 4.72 -1.64 0.70; O(l) 0.68 5.43 0.77; O(l) -6.27 1.82 1.28"}, "run_times": ["a search for a fragment's layers with the learned potential PET-MAD (140 atoms): 4,876 s on 16 vCPUs (AMD EPYC).", "anneals by molecular dynamics, and relaxations with a learned potential, and not DFT (110 atoms): 48 s on one shared H100.", "relaxations with a learned potential, and not DFT, 2 runs (110 to 153 atoms): 1 s each on one shared H100.", "rev-vdW-DF2 relaxation of a slab in our DFT code, 10 runs (110 to 153 atoms): 116 to 2,213 s each on 16 vCPUs (AMD EPYC, Intel Xeon).", "rev-vdW-DF2 single point on a slab in our DFT code, with a search for lower electronic states, 7 runs (110 to 153 atoms): 69 to 2,222 s each on 16 vCPUs (AMD EPYC, Intel Xeon).", "a search for a fragment's poses with the learned potential PET-MAD (143 atoms): 3,993 s on 16 vCPUs (Intel Xeon).", "a search for a fragment's poses among spectators with the learned potential PET-MAD (153 atoms): 2,736 s on 16 vCPUs (AMD EPYC).", "a search for spectators' places around a held fragment with the learned potential PET-MAD (153 atoms): 136 s on 16 vCPUs (Intel Xeon).", "r²SCAN+rVV10 single point on a slab in our DFT code, with a search for lower electronic states, 3 runs (110 to 153 atoms): 303 to 688 s each on 16 vCPUs (AMD EPYC, Intel Xeon).", "optB88-vdW single point on a slab in our DFT code, with a search for lower electronic states, 4 runs (110 to 153 atoms): 124 to 1,641 s each on 16 vCPUs (AMD EPYC, Intel Xeon).", "RPBE single point on a slab in our DFT code, with a search for lower electronic states, 4 runs (110 to 153 atoms): 91 to 736 s each on 16 vCPUs (AMD EPYC, Intel Xeon).", "rev-vdW-DF2 force constants of an adsorbate by finite differences in our DFT code, 8 runs (153 atoms): 1,547 to 7,130 s each on 16 vCPUs (AMD EPYC, Intel Xeon).", "rev-vdW-DF2 relaxation with a molecule's height held in our DFT code, with the learned potential PET-MAD choosing the steps, 2 runs (153 atoms): 1,279 to 2,289 s each on 16 vCPUs (AMD EPYC, Intel Xeon).", "a single point in our DFT code, with no result as it passed its time limit: 10,804 s on 16 vCPUs (AMD EPYC).", "a single point in our DFT code, with no result as it passed its time limit: 10,804 s on 32 vCPUs (Intel Xeon)."]}